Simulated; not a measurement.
{"formula": "Ca2GaN", "space_group": "Cmcm", "property": "orbital make-up of the electronic states", "method": {"name": "r²SCAN, with Löwdin's projections of the states", "program": "our DFT code", "known_error": "In our tests on 61 crystals, our DFT code and VASP agreed within 0.05 eV on a centre and 1 point on a share nine times in ten, but another choice of orbitals often changes a share by 10 to 60% of itself, and typically moves a centre by 0.1 eV, or by 0.3 for an early metal's d and 0.7 for a metal's p."}, "notes": ["Our DFT code projects the states on free atoms' orbitals, made orthogonal by Löwdin's method, and our own script averages over energy, so counts and shares are approximate.", "A shell's centre is the mean energy of the middle 80% of its filled states, over all its element's atoms, and its marks are the means around their 10% and 90% points. Its count includes its share of the bonds, so a formally empty shell has one too.", "What a shell has below the lowest energy that is counted, as in the 2s bands of N, O and F, is left out, so its count can be short.", "Energies are from the Fermi level, and states are counted down to −12 eV, or −17 for Ga 4s. A shell may have gaps between its marks, so its centre is a mean and needn't be a level. Weight in a distant band can pull a mark far out, and the centre too.", "Densities of states are of both spins, and are converged to about 5%, except beside narrow peaks and in dips. Those at the Fermi level are averaged over about 0.1 eV, so beside a steep edge they take in its tail.", "The rest of the states lies in shells that aren't named, such as most elements' outer s, or in no orbital, as between the atoms. Most metals' empty p shells aren't projected on, so their neighbours' counts and shares take in part of that weight.", "The empty d shell of Ca is projected on for the shares, and not for the counts.", "The d shell of Ca is wide enough to take in part of the neighbours' states, so its weight at the Fermi level can be too high."], "structure": {"cell": {"a": 3.495, "b": 19.586, "c": 4.751}, "sites": [["Ca", "4c", 0, 0.1142, 0.25], ["Ca", "4c", 0, 0.2819, 0.25], ["Ga", "4c", 0, 0.4686, 0.25], ["N", "4c", 0, 0.6957, 0.25]], "relaxed_in": "r²SCAN", "starting_structure": "a calculated one, made by putting other elements into a structure from the Materials Project or the Crystallography Open Database and relaxing it with the learned potential PET-OMat"}, "values": {"filled_shells": {"Ga 4s": {"electrons_per_atom": 1.4, "centre_eV": -5.78, "lower_mark_eV": -7.9, "upper_mark_eV": -2.6}, "Ga 4p": {"electrons_per_atom": 2.4, "centre_eV": -1.84, "lower_mark_eV": -5.8, "upper_mark_eV": -0.3}, "N 2p": {"electrons_per_atom": 4.8, "centre_eV": -1.31, "lower_mark_eV": -2.2, "upper_mark_eV": -0.7}}, "states_at_the_fermi_level_per_eV_per_atom": 0.31, "mean_states_per_eV_per_atom_in_ranges_from_the_fermi_level": {"−1.5 to 0 eV": 0.84, "−0.3 to 0 eV": 0.31, "0 to 0.3 eV": 0.21, "0 to 1.5 eV": 0.19}, "shares_at_the_fermi_level_percent": {"Ga 4p": 54, "Ca 3d": 25, "N 2p": 13, "Ga 4s": 2, "the rest": 6}, "states_at_the_fermi_level_per_eV_per_atom_of_its_element": {"Ca 3d": 0.15, "Ga 4s": 0.03, "Ga 4p": 0.66, "N 2p": 0.16}}, "ground_state": {"method": "r²SCAN", "program": "our DFT code", "energy_above_hull_meV_per_atom": 56, "magnetic_order": "none"}, "notes_on_the_results": {"notes": ["Within 1.5 eV of the Fermi level the density of states, per eV and atom and averaged over about 0.1 eV, is highest (1.61) at −1.10 eV. It stays above half of that from −1.33 to −0.63 eV. Within 1.5 eV of the Fermi level it is lowest (0.14) at +0.40 eV."]}, "run_times": {"this_property": ["Our DFT code, r²SCAN single point with density of states, 2 runs (8 atoms, 800 k-points, 5,054-point k-mesh for the density of states): 31 to 35 s each on 16 vCPUs (AMD EPYC).", "Of these, the runs added for the analysis of the shells (methods run: r²SCAN) used 9.3 vCPU-minutes.", "Of these, the runs added for the analysis of the Fermi level (methods run: r²SCAN) used 8.3 vCPU-minutes.", "A calculation may also rest on runs that weren't added for it."]}}